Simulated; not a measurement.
{"material": "amorphous SiO₂/largely crystalline HfO₂ with an oxide layer of 75% Zr and 25% Nd", "family": "dipole layers between amorphous silica and largely crystalline hafnia", "design": {"dopant": "Zr", "codopant": "Nd", "share": 25}, "added_cations_1e14_per_cm2": {"Nd": 1.81, "Zr": 5.44}, "method": "Learned potentials made this structure. NEP89 quenched the two films, and PET-MAD relaxed them, and then, with every mass set to 25 u, melted the middle of the stack at 5000 K, held it at 3200 K for 4.5 ps, cooled it to 1400 K in 9 ps and then to 100 K, and relaxed it. r²SCAN in our DFT code at 500 eV (PAW, Γ point, dipole correction) then relaxed it for up to 12 steps, towards 0.12 eV/Å. Atoms tagged 0 stayed where the potentials put them, and those tagged 2 moved as one body. The undoped stacks' and crystalline oxides' values were calculated beforehand in our DFT code, with the same PAW files. A threshold shift is the vacuum step of a blank, which is the same stack with a layer of HfO₂, less this stack's. The learned potential is poor for open 4f shells, so it melted La in place of Nd, and only the DFT relaxation tells the two apart. There Nd is trivalent, with its 4f electrons held in the core, so their levels are left out of the gap.", "check_against_measurements": "This method missed its check: for six elements, differences between mean shifts were 0.32 V off, where 0.25 was allowed and predicting no change gives 0.44. That supports a large change's direction, and not its size. The other quantities are unchecked. No measured shift was compared for Nd. No measured shift was compared for Zr.", "limits": "There is no silicon channel, gate metal or fixed charge, and the layer was put at the interface by hand. The potentials have no explicit long-range electrostatics. PET-MAD's energies favour large dipoles more than r²SCAN's do, so it probably exaggerates differences between layers. The slab's free faces can set its gap. The melt's height is fixed by an assumed volume for each oxide, which the added thickness mostly repeats.", "note": "This is one small glass. Its step scatters from glass to glass by 0.6 to 1.2 V, depending on the layer, so only the mean of many is a prediction. A state's shares are as our DFT code divides it among the atoms, and another division would give other shares.", "caution": "Some of these results are doubtful; see the notes after them.", "zero_of_the_shifts": "The blank only adds HfO₂ to HfO₂, which should shift nothing, yet its vacuum step lies 0.26 ± 0.05 V from that of the stack with no layer, for an unknown cause. So the zero of these shifts is unsure by about that much, and those from the blank were mostly more negative than the measured ones. This layer's mean shift is negative from the blank and positive from the stack with no layer, so the calculation doesn't show which way it moves a threshold.", "threshold_shift_of_all_cells_V": {"mean": -0.208, "standard_error": 0.073, "cells": 128, "mean_from_the_stack_with_no_layer": 0.056}, "r2SCAN": {"vacuum_step_hafnia_less_silica_eV": -1.339, "slab_gap_eV": 4.191, "highest_filled_state_shares": {"Si": 0.0, "O": 0.95, "Hf": 0.04, "Zr": 0.01, "Nd": 0.0}, "lowest_empty_state_shares": {"Si": 0.01, "O": 0.36, "Hf": 0.23, "Zr": 0.39, "Nd": 0.01}, "threshold_shift_V": 0.072, "largest_force_left_eV_per_angstrom": 0.091, "dopants": {"Nd": {"effective_coordination_number": 4.9, "oxygen_bond_angstrom": 2.384, "share_of_its_oxygens_on_Si": 0.58, "share_of_its_oxygens_on_Hf": 0.42}, "Zr": {"effective_coordination_number": 4.9, "oxygen_bond_angstrom": 2.06, "share_of_its_oxygens_on_Si": 0.48, "share_of_its_oxygens_on_Hf": 0.55}}, "Si_O_Si_bridges": 38, "oxygens_on_one_Si": 20, "O_O_bonds": 0}, "structure_from_the_learned_potentials": {"cell_angstrom": [10.5, 10.5, 29.0], "elements": "Si O Si O O O O O O Si O O Si O O O Si O O O Si O O O Si O O O O O Si O Si Si Si Si Si Si O O O O O Si Si O O O Si O O Si O Si Si O O Si O Si O O O O Si O O O O O Si O O O O Hf O O O O Hf O O Hf O Hf Hf O O O O O Hf O Hf O Hf O Hf Hf Hf O Hf O Hf O Hf O Hf O O Hf O O Hf O Hf O O O O O O Hf Hf Hf Hf O O O O Hf O O O O O O O O O Hf O O O Zr O Zr O Nd O O O O O Nd O O Zr O O Zr O O O Zr Zr", "tags": "11010110011110111000000011111010111100011100100100101001100110111001000112222112122212121111211211121212221122211211221112111221122222221111221211111111111111111111111", "positions_angstrom": [[8.388, 5.677, 15.612], [7.83, 4.378, 16.453], [9.562, 9.841, 6.374], [2.3, 7.048, 12.533], [8.583, 8.67, 5.766], [7.775, 5.429, 14.134], [1.416, 9.443, 12.588], [3.155, 3.699, 7.929], [9.185, 4.072, 5.669], [4.645, 2.007, 12.968], [1.86, 0.279, 9.633], [1.842, 8.277, 10.146], [7.414, 7.239, 9.429], [2.905, 9.26, 7.662], [4.174, 9.521, 10.077], [5.913, 4.466, 9.891], [2.705, 9.439, 9.34], [1.441, 1.63, 7.365], [7.373, 2.01, 5.849], [2.531, 6.176, 7.379], [7.741, 3.559, 6.3], [5.068, 5.57, 7.659], [2.299, 7.861, 5.438], [6.284, 1.317, 8.12], [1.979, 9.901, 16.693], [1.246, 2.803, 9.635], [8.254, 8.182, 10.416], [5.332, 9.133, 12.574], [7.787, 8.134, 13.032], [8.574, 0.166, 7.391], [8.904, 8.435, 11.87], [7.752, 3.458, 7.956], [5.132, 10.138, 11.257], [7.444, 4.234, 9.389], [5.084, 5.771, 10.427], [0.256, 0.117, 12.709], [7.122, 0.737, 6.864], [2.515, 6.272, 5.761], [0.587, 4.054, 7.385], [5.971, 6.841, 18.418], [4.992, 5.817, 12.01], [3.608, 5.672, 9.763], [2.121, 0.061, 5.461], [1.067, 1.28, 5.796], [6.35, 8.527, 13.753], [4.037, 5.784, 5.285], [10.129, 0.573, 5.462], [6.612, 0.076, 10.739], [3.575, 5.255, 8.213], [0.416, 9.106, 6.886], [9.744, 0.974, 9.634], [7.108, 8.424, 6.465], [5.821, 3.091, 12.705], [5.492, 5.781, 6.098], [1.964, 9.177, 6.336], [9.37, 9.976, 12.073], [10.279, 7.557, 11.853], [1.657, 3.068, 8.101], [7.347, 8.009, 8.024], [0.734, 1.331, 10.145], [8.083, 5.739, 9.319], [6.373, 9.893, 6.306], [5.905, 7.094, 9.978], [4.369, 0.994, 11.745], [1.358, 8.022, 11.702], [0.985, 2.749, 5.087], [1.237, 5.369, 5.213], [7.952, 3.069, 10.387], [6.233, 7.219, 5.832], [6.572, 4.59, 5.772], [0.334, 4.105, 5.784], [5.571, 7.179, 14.346], [9.282, 9.334, 18.035], [2.406, 8.234, 22.093], [0.643, 3.301, 23.908], [4.155, 7.121, 22.379], [5.901, 5.714, 21.894], [4.237, 1.64, 20.284], [4.185, 4.338, 20.044], [7.659, 0.494, 23.845], [5.972, 0.291, 19.795], [4.151, 3.305, 23.906], [0.65, 0.492, 23.85], [4.149, 1.87, 22.381], [6.607, 9.553, 15.006], [0.655, 7.118, 22.386], [9.536, 5.294, 19.782], [7.647, 3.304, 23.904], [5.885, 1.682, 18.276], [10.111, 4.172, 17.998], [0.868, 0.576, 16.931], [1.104, 8.601, 16.219], [9.397, 4.453, 23.481], [7.713, 4.249, 19.493], [5.976, 5.336, 19.798], [2.393, 0.457, 21.896], [9.323, 0.316, 19.739], [0.7, 4.331, 20.274], [7.584, 2.92, 17.783], [2.397, 4.453, 23.481], [2.385, 0.176, 19.875], [5.899, 2.985, 22.086], [0.51, 8.099, 18.546], [4.148, 5.744, 23.847], [0.645, 1.867, 22.379], [4.161, 8.553, 23.908], [7.712, 8.012, 18.578], [0.568, 9.576, 19.935], [5.9, 4.454, 23.475], [7.655, 8.553, 23.906], [5.906, 8.237, 22.084], [2.316, 5.379, 19.811], [0.598, 1.568, 20.059], [9.398, 5.713, 21.9], [0.796, 2.424, 18.04], [2.387, 4.005, 18.195], [9.408, 9.706, 23.477], [9.408, 8.235, 22.092], [4.168, 2.364, 16.46], [4.195, 9.648, 19.993], [7.652, 9.501, 19.966], [0.66, 8.55, 23.913], [3.408, 10.056, 15.961], [4.138, 2.87, 18.567], [3.092, 3.506, 15.227], [7.65, 1.869, 22.375], [5.908, 9.703, 23.476], [7.657, 6.774, 20.246], [5.932, 9.418, 18.041], [5.902, 0.461, 21.894], [7.646, 5.746, 23.853], [7.655, 7.12, 22.38], [4.152, 0.494, 23.849], [2.396, 2.981, 22.096], [9.404, 0.46, 21.89], [2.391, 5.709, 21.898], [2.407, 9.253, 18.232], [2.621, 1.472, 18.403], [4.01, 6.898, 20.109], [1.775, 6.505, 18.08], [0.649, 5.742, 23.858], [2.406, 9.703, 23.481], [9.251, 1.654, 18.068], [9.397, 2.988, 22.088], [10.462, 0.53, 14.212], [4.286, 8.181, 18.549], [1.242, 3.198, 16.087], [0.934, 5.213, 16.677], [4.936, 4.653, 15.079], [2.984, 7.692, 14.52], [4.145, 7.257, 16.699], [5.595, 4.352, 17.896], [2.41, 5.44, 15.313], [7.665, 1.531, 20.238], [7.555, 6.923, 16.367], [9.137, 0.043, 15.894], [0.705, 1.35, 11.768], [9.956, 5.941, 15.594], [5.456, 0.621, 16.034], [3.293, 2.792, 13.431], [0.661, 6.904, 20.261], [7.763, 1.244, 9.629], [9.419, 6.806, 18.369], [7.301, 1.522, 16.214], [5.128, 1.126, 14.231], [6.002, 4.917, 13.409], [5.661, 6.036, 16.439]]}, "structure_after_r2SCAN": {"cell_angstrom": [10.5, 10.5, 29.0], "elements": "Si O Si O O O O O O Si O O Si O O O Si O O O Si O O O Si O O O O O Si O Si Si Si Si Si Si O O O O O Si Si O O O Si O O Si O Si Si O O Si O Si O O O O Si O O O O O Si O O O O Hf O O O O Hf O O Hf O Hf Hf O O O O O Hf O Hf O Hf O Hf Hf Hf O Hf O Hf O Hf O Hf O O Hf O O Hf O Hf O O O O O O Hf Hf Hf Hf O O O O Hf O O O O O O O O O Hf O O O Zr O Zr O Nd O O O O O Nd O O Zr O O Zr O O O Zr Zr", "tags": "11010110011110111000000011111010111100011100100100101001100110111001000112222112122212121111211211121212221122211211221112111221122222221111221211111111111111111111111", "positions_angstrom": [[8.662, 5.549, 15.462], [8.095, 4.284, 16.345], [9.562, 9.841, 6.374], [2.466, 7.014, 12.458], [8.583, 8.67, 5.766], [7.979, 5.291, 14.015], [1.528, 9.412, 12.492], [3.155, 3.699, 7.929], [9.185, 4.072, 5.669], [4.852, 1.889, 12.832], [1.956, 0.276, 9.653], [1.909, 8.238, 10.089], [7.466, 7.215, 9.413], [2.905, 9.26, 7.662], [4.259, 9.416, 10.024], [5.956, 4.443, 9.899], [2.765, 9.418, 9.33], [1.441, 1.63, 7.365], [7.373, 2.01, 5.849], [2.531, 6.176, 7.379], [7.741, 3.559, 6.3], [5.068, 5.57, 7.659], [2.299, 7.861, 5.438], [6.284, 1.317, 8.12], [2.293, 9.673, 16.537], [1.275, 2.796, 9.637], [8.385, 8.129, 10.346], [5.504, 9.034, 12.512], [7.951, 7.992, 12.944], [8.574, 0.166, 7.391], [9.053, 8.355, 11.793], [7.752, 3.458, 7.956], [5.262, 10.008, 11.175], [7.481, 4.214, 9.391], [5.119, 5.743, 10.438], [0.354, 0.05, 12.657], [7.122, 0.737, 6.864], [2.515, 6.272, 5.761], [0.587, 4.054, 7.385], [6.295, 6.66, 18.266], [5.051, 5.706, 12.028], [3.647, 5.663, 9.766], [2.121, 0.061, 5.461], [1.067, 1.28, 5.796], [6.548, 8.438, 13.672], [4.037, 5.784, 5.285], [10.129, 0.573, 5.462], [6.736, -0.055, 10.641], [3.575, 5.255, 8.213], [0.416, 9.106, 6.886], [9.82, 0.95, 9.587], [7.108, 8.424, 6.465], [6.06, 2.928, 12.532], [5.492, 5.781, 6.098], [1.964, 9.177, 6.336], [9.476, 9.903, 12.011], [10.419, 7.483, 11.797], [1.657, 3.068, 8.101], [7.347, 8.009, 8.024], [0.8, 1.311, 10.138], [8.12, 5.713, 9.293], [6.373, 9.893, 6.306], [5.979, 7.06, 10.029], [4.511, 0.874, 11.641], [1.49, 7.97, 11.661], [0.985, 2.749, 5.087], [1.237, 5.369, 5.213], [8.019, 3.046, 10.366], [6.233, 7.219, 5.832], [6.572, 4.59, 5.772], [0.334, 4.105, 5.784], [5.775, 7.116, 14.303], [9.595, 9.126, 17.867], [2.716, 8.07, 21.939], [0.953, 3.136, 23.754], [4.465, 6.956, 22.225], [6.211, 5.55, 21.74], [4.532, 1.465, 20.132], [4.477, 4.164, 19.903], [7.969, 0.329, 23.69], [6.276, 0.113, 19.64], [4.461, 3.14, 23.752], [0.96, 0.327, 23.696], [4.459, 1.705, 22.227], [6.884, 9.482, 14.897], [0.965, 6.953, 22.232], [9.821, 5.099, 19.643], [7.957, 3.139, 23.75], [6.17, 1.496, 18.123], [10.372, 3.929, 17.872], [1.147, 0.311, 16.783], [1.511, 8.344, 16.012], [9.708, 4.289, 23.327], [7.995, 4.07, 19.377], [6.258, 5.168, 19.652], [2.704, 0.293, 21.742], [9.628, 0.133, 19.585], [0.992, 4.182, 20.162], [7.871, 2.776, 17.639], [2.707, 4.288, 23.327], [2.686, -0.015, 19.722], [6.209, 2.821, 21.932], [0.812, 7.905, 18.411], [4.458, 5.58, 23.693], [0.955, 1.703, 22.225], [4.471, 8.388, 23.754], [8.028, 7.818, 18.429], [0.867, 9.397, 19.788], [6.21, 4.29, 23.321], [7.965, 8.389, 23.752], [6.216, 8.073, 21.93], [2.605, 5.192, 19.669], [0.9, 1.391, 19.886], [9.708, 5.549, 21.746], [1.094, 2.179, 17.842], [2.645, 3.786, 18.087], [9.718, 9.541, 23.323], [9.719, 8.071, 21.938], [4.434, 2.235, 16.329], [4.499, 9.472, 19.842], [7.971, 9.326, 19.811], [0.97, 8.386, 23.759], [3.743, 9.853, 15.846], [4.416, 2.695, 18.43], [3.368, 3.373, 15.084], [7.96, 1.705, 22.221], [6.218, 9.538, 23.322], [7.97, 6.598, 20.098], [6.25, 9.236, 17.908], [6.212, 0.296, 21.74], [7.956, 5.581, 23.699], [7.965, 6.956, 22.226], [4.462, 0.329, 23.695], [2.706, 2.817, 21.942], [9.714, 0.296, 21.735], [2.701, 5.545, 21.744], [2.7, 9.042, 18.089], [2.928, 1.252, 18.231], [4.339, 6.722, 19.958], [2.035, 6.28, 17.942], [0.959, 5.578, 23.704], [2.716, 9.538, 23.327], [9.522, 1.428, 17.877], [9.707, 2.823, 21.933], [10.58, 0.415, 14.172], [4.614, 8.006, 18.399], [1.538, 3.01, 15.955], [1.173, 5.009, 16.563], [5.222, 4.496, 14.94], [3.255, 7.467, 14.458], [4.41, 6.991, 16.621], [5.898, 4.164, 17.767], [2.661, 5.278, 15.208], [7.975, 1.357, 20.078], [7.863, 6.816, 16.216], [9.299, -0.08, 15.84], [0.748, 1.332, 11.757], [10.237, 5.746, 15.424], [5.714, 0.521, 15.904], [3.528, 2.731, 13.268], [0.973, 6.748, 20.117], [7.835, 1.215, 9.592], [9.728, 6.595, 18.214], [7.562, 1.45, 16.051], [5.327, 1.03, 14.108], [6.235, 4.738, 13.245], [5.981, 5.869, 16.298]]}, "notes_on_the_results": {"known_limit": "Where our DFT code holds a lanthanide's 4f shell in the core, it uses pslibrary's PAW files with an added f projector. That projector was set by agreement with VASP, so a repeat in VASP isn't wholly independent. "}, "run_times": ["melt and quench of 2 cells with the learned potential PET-MAD, 64 runs (167 atoms): 2,151 to 5,577 s each on 4 vCPUs (AMD EPYC, Intel Xeon).", "r²SCAN relaxation in our DFT code, 128 runs (167 atoms): 138 to 775 s each on 16 vCPUs (AMD EPYC, Intel Xeon).", "HSE06 single point in our DFT code, 4 runs (167 atoms): 468 to 963 s each on 16 vCPUs (AMD EPYC, Intel Xeon)."]}